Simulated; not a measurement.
{"formula": "Bi3(TeO6)(BO3)", "space_group": "P6_3", "property": "quasiparticle band gap", "method": {"name": "G₀W₀ from r²SCAN, without phonons or spin–orbit coupling, but for the values that name the coupling", "program": "dft", "known_error": "In our tests on nine simple compounds of Tl, Pb or Bi, G₀W₀ from r²SCAN was 0.3 eV too wide on average with spin–orbit coupling."}, "notes": ["For the gap with spin–orbit coupling, each band edge is moved as the coupling moves it in r²SCAN.", "Excitons absorb light below this gap: by some tens of meV in a covalent semiconductor, by up to several tenths of an eV in an oxide, and by 1 to 4 eV where molecular ions or separate groups, such as NO₂⁻ or VO₄³⁻, hold them.", "The DFT code gives the quasiparticle levels, and our own scripts extrapolate them in plane waves and k-points and interpolate them onto a denser mesh of k-points.", "Coordinates of k are in the reciprocal axes of the conventional cell."], "structure": {"cell": {"a": 8.798, "c": 5.87}, "sites": [["Bi", "6c", 0.0491, 0.3466, 0], ["B", "2a", 0, 0, 0.1851], ["Te", "2b", "1/3", "2/3", 0.5275], ["O", "6c", 0.079, 0.1799, 0.6798], ["O", "6c", 0.1249, 0.5842, 0.7161], ["O", "6c", 0.2141, 0.7538, 0.3395]], "relaxed_in": "r²SCAN", "starting_structure": "a measured one from the Crystallography Open Database"}, "values": {"band_gap_eV": 4.5, "gap_type": "indirect", "valence_top_at": "near k = (0, 0, 0.19)", "conduction_bottom_at": "Γ", "least_direct_gap_eV": 4.64, "least_direct_gap_at": "near k = (0, 0, 0.1)", "numerical_error_eV": 0.09, "quasiparticle_weight_at_valence_top": 0.78, "quasiparticle_weight_at_conduction_bottom": 0.83, "gap_between_the_same_states_in_r²SCAN_eV": 3.34, "gap_between_the_same_states_with_bare_exchange_eV": 10.7, "band_gap_with_spin_orbit_eV": 4.06, "least_direct_gap_with_spin_orbit_eV": 4.17}, "ground_state": {"method": "r²SCAN", "program": "dft", "energy_above_hull_meV_per_atom": 0, "band_gap_eV": 3.33, "band_gap_with_spin_orbit_eV": 2.88, "magnetic_order": "none"}, "notes_on_the_results": {"notes": ["At their nearest, the two edges' k-points lie 0.20 Å⁻¹ apart.", "On 16 k-points, with the screening and the empty bands cut off at 100 eV, G₀W₀'s gap is an unconverged 3.99 eV. Extrapolating the mesh, from 8 and 16 points, changes that by 0.00 eV. Extrapolating the basis, by runs with harder PAW files and cutoffs of up to 260 eV on a coarser mesh, and by a remainder that is fitted to higher cutoffs in small cells, changes it by +0.51 eV. An edge lies between the mesh's points, where the correction is interpolated. The numerical error is about ±0.09 eV, mostly from the basis."]}, "run_times": {"this_property": ["G₀W₀@r²SCAN quasiparticle energies with their ground state, 3 runs (28 atoms): from 46 s (2×2×2 k-mesh, 1,012 bands, 100 eV screening cutoff) to 55 s (2 k-points, 1,103 bands, 105 eV screening cutoff) on 4 vCPUs (Intel Xeon), summing to 2.5 min.", "G₀W₀@r²SCAN quasiparticle energies with their ground state, 2 runs (28 atoms): 50 s (16 k-points, 1,012 bands, 100 eV screening cutoff) and 67 s (2 k-points, 2,036 bands, 165 eV screening cutoff) on 16 vCPUs.", "G₀W₀@r²SCAN quasiparticle energies with their ground state (28 atoms, 2 k-points, 3,888 bands, 260 eV screening cutoff): 81 s on 60 vCPUs (AMD EPYC).", "r²SCAN single point with band energies, 2 runs (28 atoms, 36 k-points): 14 s (bands at 2 k-points) and 34 s (bands at 5 k-points) on 4 vCPUs.", "r²SCAN+SOC single point with band energies (28 atoms, 36 k-points, with a search for the band edges over many further k-points): 43 s on 16 vCPUs (Intel Xeon).", "Together these used 2.3 vCPU-hours."]}}